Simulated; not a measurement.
{"formula": "YZn12", "space_group": "I4/mmm", "property": "surface energy and work function", "of": {"face": "(1 0 1)", "terminations": ["Zn, with 4 Zn at 0.64 Å beneath it as cut", "Zn, with YZn4 at 1.25 Å beneath it as cut"]}, "method": {"name": "r²SCAN on a slab", "program": "dft", "known_error": "In our r²SCAN tests, work functions were 0.2 eV too low on average and up to 0.7 (37 faces of 16 crystals), and five elements' mean surface energies within 21% of measurement; compounds' are untested."}, "notes": ["The surface stress is rough: in our test on one face of a metal, it went from 0.8 to 1.9 N/m with the mesh and the thickness.", "The cut breaks 45.0 Zn–Zn (2.55 to 3.13 Å) and 15.8 Y–Zn (3.11 to 3.35 Å) bonds per nm², for the two new faces together.", "The slab's two sides differ, so its energy and stress are their means, and any pair of numbers is in the order of the terminations.", "The slab is bare and stoichiometric. A learned potential (PET-OMat) chose its cut and starting positions, from which r²SCAN relaxed it, with its middle held. A reconstruction may have been missed, and no other thickness was tried."], "values": {"mean_surface_energy_J_per_m2": 1.07, "work_function_eV": [4.43, 4.04], "mean_tensile_surface_stress_averaged_over_directions_N_per_m": 0.7, "outer_atoms_move_out_from_slab_middle_A": [{"Zn": -0.46}, {"Zn": -0.43}]}, "structure": {"cell": {"a": 8.755, "c": 5.123}, "sites": [["Y", "2a", 0, 0, 0], ["Zn", "8f", 0.25, 0.25, 0.25], ["Zn", "8i", 0.3548, 0, 0], ["Zn", "8j", 0.2817, 0.5, 0]], "relaxed_in": "r²SCAN", "starting_structure": "a measured one from the Crystallography Open Database", "slab": {"atoms": 39, "thickness_A": 13.3, "surface_cell": {"a": 6.7, "b": 6.7, "gamma": 81.6}}}, "ground_state": {"method": "r²SCAN", "program": "dft", "energy_above_hull_meV_per_atom": 0, "magnetic_order": "none"}, "notes_on_the_results": {"notes": ["Another cut of this face gives 1.1 J/m², as the mean of its two sides."]}, "run_times": {"this_property": ["The learned potential PET-OMat, first guess at the structure, which DFT may not use (13 atoms): 8 s on 4 vCPUs (Intel Xeon).", "The learned potential PET-OMat, screening and relaxations of candidate slabs, 3 runs (at most 112 atoms): from 1.8 min (1 face) to 7.2 min (12 faces) on 16 vCPUs (AMD EPYC), summing to 11 min.", "r²SCAN relaxation in a fixed cell, 8 runs (cell with vacuum): from 55 s (52 atoms, 24 k-points, 4 steps) to 4.8 min (78 atoms, 18 k-points, 5 steps) on 16 vCPUs, summing to 17 min.", "r²SCAN single point, 15 runs: from 15 s (13 atoms, 11×11×11 k-mesh) to 5.5 min (78 atoms, 45 k-points, cell with vacuum) on 16 vCPUs (AMD EPYC), summing to 25 min.", "Together these used 14 vCPU-hours.", "These runs were for 8 cuts of its faces together."]}}